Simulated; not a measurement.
{"film": "amorphous In–Zn oxide (In:Zn = 1:2)", "defect": "none", "method": "Plane-wave PAW DFT in VASP 6.6.1, with the potentials In_d, Ga_d_GW, Zn, O and H, at 450 eV, in a periodic amorphous cell of about 72 metal atoms, made self-consistent at the one k-point (¼, ¼, ¼). Each run begins with a rough one in PBEsol, which in a charged cell gives a BRMIX warning, as it starts from neutral atoms. Every run is a single point at a structure that r²SCAN relaxed in our DFT code, in a cell that a learned potential had quenched. The O K edge is the absorption of X-rays by one O's 1s electron, in the dipole approximation, as the mean of three polarisations. The cell is made self-consistent, without spin, with a whole 1s electron or half of one taken from that O and from the cell, in the meta-GGA r²SCAN or LAK. With that density held, the empty levels are found at four special k-points. A line's energy is its level, plus the cost in total energy of the whole hole in the same functional, plus one constant for each method, which puts crystalline ZnO's highest peak at 537.6 eV, the median of seven published spectra, which span 1.1 eV. Lines are Gaussians, 1 eV wide at half height, and there are no vibrations or excitations of a second electron. Everything is for 528 to 548 eV. The edge is where the cross-section first reaches 0.25 Mb, the mean energy is weighted by it, and a peak is a maximum that stands out by 3% of the highest. An initial-state shift is the depth of r²SCAN's 1s level with no hole, less the mean in the perfect cell. The O were drawn at random. In, Ga and Zn count as bonded to O within 2.65, 2.35 and 2.5 Å, and to H within 2.45, 2.2 and 2.25, and H to O within 1.3.", "film's_making": "The film is modelled by 7 cubic, periodic and stoichiometric cells of 156 atoms, with no surface and no hydrogen of their own. A learned potential cooled each from a melt, at 10 K/ps from 1,900 to 700 K, at no pressure. 1 more of this film's cells was dropped for beginning to crystallise. r²SCAN relaxed the cells to zero pressure, though a cube keeps a shear stress of about 1 GPa, and aged them: it put a vacancy (neutral, and +2) or a proton at each O, or a hydride beside each metal atom, relaxed, undid that and relaxed again, and kept any form that was over 0.04 eV lower with no O–O or metal–metal bond. A wider search can still find lower ones. A sputtered or ALD film isn't made so, and its structure may differ.", "known_errors": "At three sites in r²SCAN with a whole hole, a 3×3×3 mesh in place of the four k-points changed the cross-section by 1% on average, and moved the edge and peaks by at most 0.1 eV, though a faint peak can come or go. No larger cell was tried, and no second code has repeated a spectrum.", "lab_check": "Six measured peaks of crystalline β-Ga₂O₃, In₂O₃ and Mg(OH)₂ were compared with our nearest ones. On the scale that we had fixed beforehand, from the highest peaks of ZnO and MgO, r²SCAN's with a whole hole were 1.0 eV off on average, or 30% of the peaks' spacing, which misses our bar of 15%. That matched different peaks of MgO, so after seeing the spectra we set the scale here on ZnO alone. On it the miss is 0.5 eV (15%) with a whole hole in either functional, which is no fresh test. Half a hole does as well on the oxides, but gives no separate first peak in the hydroxide. The heights weren't checked, and we found no measured spectrum of a film like these or of a defect.", "series": "O K edges: perfect cells of amorphous In–Zn oxide (In:Zn = 1:2)", "cell": {"name": "cell 4", "atoms": "In24 Zn48 O84", "side_Å": 12.48, "film's_density_g/cm³": 6.17}, "atoms": [{"O": "atom 135", "neighbours_(and_how_many_O_each_metal_has)": "Zn at 2.00 Å (4 O), In at 2.13 Å (5 O), In at 2.19 Å (6 O), In at 2.20 Å (5 O)", "initial-state_shift_in_r²SCAN_eV": 0.24, "cross-section_in_Mb_at_every_0.5_eV_from_528_eV": {"r²SCAN, whole hole": "0.00 0.00 0.00 0.00 0.00 0.02 0.06 0.17 0.39 0.71 1.06 1.15 0.90 0.70 0.63 0.57 0.54 0.60 0.68 0.65 0.62 0.63 0.65 0.69 0.66 0.59 0.53 0.48 0.46 0.45 0.42 0.38 0.40 0.41 0.41 0.39 0.36 0.35 0.34 0.34 0.34"}, "peaks_in_eV_(and_Mb)": {"r²SCAN, whole hole": "533.3 (1.17), 537.1 (0.68), 539.6 (0.69)", "r²SCAN, half a hole": "533.4 (1.17), 536.8 (0.79), 539.5 (0.81)", "LAK, whole hole": "533.3 (1.14), 537.1 (0.65), 539.6 (0.65)"}, "edge_eV": {"r²SCAN, whole hole": 531.72, "r²SCAN, half a hole": 531.49, "LAK, whole hole": 531.68}, "mean_energy_eV": {"r²SCAN, whole hole": 538.54, "r²SCAN, half a hole": 538.64, "LAK, whole hole": 538.53}}, {"O": "atom 124", "neighbours_(and_how_many_O_each_metal_has)": "Zn at 1.97 Å (4 O), Zn at 1.99 Å (4 O), Zn at 2.09 Å (4 O), In at 2.16 Å (5 O)", "initial-state_shift_in_r²SCAN_eV": 0.16, "cross-section_in_Mb_at_every_0.5_eV_from_528_eV": {"r²SCAN, whole hole": "0.00 0.00 0.00 0.00 0.00 0.03 0.09 0.22 0.40 0.55 0.65 0.78 0.87 0.87 0.89 0.86 0.75 0.71 0.75 0.84 0.88 0.77 0.68 0.61 0.54 0.50 0.47 0.46 0.44 0.41 0.38 0.35 0.34 0.34 0.34 0.32 0.29 0.29 0.33 0.35 0.35"}, "peaks_in_eV_(and_Mb)": {"r²SCAN, whole hole": "535.1 (0.89), 537.8 (0.89)", "r²SCAN, half a hole": "534.9 (0.94), 537.7 (1.11)", "LAK, whole hole": "535.2 (0.86), 537.8 (0.85)"}, "edge_eV": {"r²SCAN, whole hole": 531.59, "r²SCAN, half a hole": 531.31, "LAK, whole hole": 531.5}, "mean_energy_eV": {"r²SCAN, whole hole": 538.39, "r²SCAN, half a hole": 538.56, "LAK, whole hole": 538.34}}, {"O": "atom 88", "neighbours_(and_how_many_O_each_metal_has)": "Zn at 1.88 Å (4 O), In at 2.10 Å (5 O), In at 2.13 Å (5 O)", "initial-state_shift_in_r²SCAN_eV": 0.07, "cross-section_in_Mb_at_every_0.5_eV_from_528_eV": {"r²SCAN, whole hole": "0.00 0.00 0.00 0.00 0.01 0.03 0.10 0.22 0.39 0.66 1.00 1.09 0.89 0.81 0.82 0.84 0.72 0.56 0.54 0.55 0.57 0.60 0.63 0.58 0.53 0.55 0.52 0.44 0.37 0.34 0.30 0.30 0.32 0.31 0.31 0.32 0.32 0.34 0.35 0.35 0.36"}, "peaks_in_eV_(and_Mb)": {"r²SCAN, whole hole": "533.3 (1.11), 539.0 (0.63)", "r²SCAN, half a hole": "533.3 (1.07), 535.1 (1.04), 538.7 (0.80)", "LAK, whole hole": "533.3 (1.10), 539.0 (0.61)"}, "edge_eV": {"r²SCAN, whole hole": 531.62, "r²SCAN, half a hole": 531.42, "LAK, whole hole": 531.61}, "mean_energy_eV": {"r²SCAN, whole hole": 538.2, "r²SCAN, half a hole": 538.28, "LAK, whole hole": 538.18}}, {"O": "atom 103", "neighbours_(and_how_many_O_each_metal_has)": "Zn at 1.98 Å (4 O), Zn at 1.99 Å (4 O), Zn at 2.02 Å (4 O), In at 2.15 Å (5 O)", "initial-state_shift_in_r²SCAN_eV": 0.42, "cross-section_in_Mb_at_every_0.5_eV_from_528_eV": {"r²SCAN, whole hole": "0.00 0.00 0.00 0.00 0.00 0.01 0.05 0.15 0.28 0.41 0.58 0.78 0.84 0.87 0.99 1.16 1.09 0.92 0.89 0.83 0.74 0.69 0.62 0.55 0.50 0.49 0.48 0.46 0.44 0.41 0.36 0.29 0.26 0.24 0.22 0.23 0.24 0.26 0.27 0.28 0.29"}, "peaks_in_eV_(and_Mb)": {"r²SCAN, whole hole": "535.6 (1.17)", "r²SCAN, half a hole": "536.7 (1.16)", "LAK, whole hole": "535.6 (1.15)"}, "edge_eV": {"r²SCAN, whole hole": 531.9, "r²SCAN, half a hole": 531.64, "LAK, whole hole": 531.83}, "mean_energy_eV": {"r²SCAN, whole hole": 538.13, "r²SCAN, half a hole": 538.35, "LAK, whole hole": 538.06}}, {"O": "atom 107", "neighbours_(and_how_many_O_each_metal_has)": "Zn at 1.92 Å (4 O), Zn at 1.93 Å (4 O), In at 2.08 Å (6 O)", "initial-state_shift_in_r²SCAN_eV": -0.52, "cross-section_in_Mb_at_every_0.5_eV_from_528_eV": {"r²SCAN, whole hole": "0.00 0.00 0.00 0.00 0.02 0.05 0.12 0.24 0.38 0.55 0.69 0.83 0.91 0.90 0.84 0.76 0.68 0.64 0.67 0.74 0.76 0.71 0.60 0.51 0.49 0.50 0.54 0.56 0.51 0.44 0.41 0.40 0.36 0.34 0.33 0.30 0.29 0.30 0.29 0.28 0.28"}, "peaks_in_eV_(and_Mb)": {"r²SCAN, whole hole": "534.1 (0.91), 537.8 (0.76), 541.4 (0.56)", "r²SCAN, half a hole": "534.5 (0.99), 538.1 (0.95), 541.2 (0.70)", "LAK, whole hole": "534.0 (0.92), 537.8 (0.74), 541.4 (0.53)"}, "edge_eV": {"r²SCAN, whole hole": 531.55, "r²SCAN, half a hole": 531.3, "LAK, whole hole": 531.53}, "mean_energy_eV": {"r²SCAN, whole hole": 538.35, "r²SCAN, half a hole": 538.54, "LAK, whole hole": 538.3}}, {"O": "atom 87", "neighbours_(and_how_many_O_each_metal_has)": "Zn at 1.92 Å (4 O), Zn at 2.13 Å (5 O), In at 2.19 Å (6 O), In at 2.24 Å (5 O)", "initial-state_shift_in_r²SCAN_eV": 0.08, "cross-section_in_Mb_at_every_0.5_eV_from_528_eV": {"r²SCAN, whole hole": "0.00 0.00 0.00 0.00 0.00 0.02 0.06 0.18 0.38 0.62 0.86 0.98 0.98 1.01 0.94 0.80 0.74 0.67 0.60 0.53 0.52 0.56 0.56 0.53 0.53 0.60 0.64 0.61 0.54 0.45 0.36 0.33 0.34 0.34 0.34 0.33 0.30 0.33 0.38 0.40 0.36"}, "peaks_in_eV_(and_Mb)": {"r²SCAN, whole hole": "534.5 (1.01), 538.7 (0.57), 541.0 (0.64), 547.3 (0.40)", "r²SCAN, half a hole": "534.4 (1.14), 538.6 (0.70), 541.0 (0.81), 546.9 (0.46)", "LAK, whole hole": "534.4 (0.99), 538.7 (0.55), 541.1 (0.62), 547.3 (0.40)"}, "edge_eV": {"r²SCAN, whole hole": 531.7, "r²SCAN, half a hole": 531.46, "LAK, whole hole": 531.68}, "mean_energy_eV": {"r²SCAN, whole hole": 538.42, "r²SCAN, half a hole": 538.55, "LAK, whole hole": 538.41}}, {"O": "atom 106", "neighbours_(and_how_many_O_each_metal_has)": "Zn at 2.02 Å (5 O), Zn at 2.06 Å (4 O), In at 2.38 Å (6 O), In at 2.41 Å (6 O), In at 2.42 Å (6 O)", "initial-state_shift_in_r²SCAN_eV": 0.15, "cross-section_in_Mb_at_every_0.5_eV_from_528_eV": {"r²SCAN, whole hole": "0.00 0.00 0.00 0.00 0.00 0.02 0.08 0.20 0.37 0.62 0.95 1.17 1.20 1.01 0.84 0.78 0.72 0.69 0.73 0.75 0.76 0.69 0.58 0.54 0.49 0.43 0.37 0.35 0.34 0.31 0.30 0.32 0.32 0.30 0.28 0.26 0.27 0.29 0.30 0.31 0.32"}, "peaks_in_eV_(and_Mb)": {"r²SCAN, whole hole": "533.8 (1.21), 537.8 (0.76)", "r²SCAN, half a hole": "533.8 (1.31), 537.6 (1.03), 543.4 (0.40)", "LAK, whole hole": "533.8 (1.18), 537.8 (0.72)"}, "edge_eV": {"r²SCAN, whole hole": 531.66, "r²SCAN, half a hole": 531.49, "LAK, whole hole": 531.63}, "mean_energy_eV": {"r²SCAN, whole hole": 537.88, "r²SCAN, half a hole": 538.01, "LAK, whole hole": 537.85}}, {"O": "atom 114", "neighbours_(and_how_many_O_each_metal_has)": "Zn at 1.95 Å (4 O), In at 2.09 Å (6 O), Zn at 2.18 Å (5 O), In at 2.19 Å (5 O)", "initial-state_shift_in_r²SCAN_eV": -0.52, "cross-section_in_Mb_at_every_0.5_eV_from_528_eV": {"r²SCAN, whole hole": "0.00 0.00 0.00 0.00 0.02 0.06 0.13 0.25 0.41 0.61 0.78 0.86 0.77 0.65 0.68 0.76 0.82 0.82 0.76 0.71 0.69 0.64 0.61 0.61 0.59 0.56 0.58 0.57 0.52 0.50 0.50 0.47 0.41 0.35 0.32 0.32 0.33 0.34 0.33 0.31 0.30"}, "peaks_in_eV_(and_Mb)": {"r²SCAN, whole hole": "533.5 (0.86), 536.2 (0.83)", "r²SCAN, half a hole": "533.4 (0.89), 536.0 (0.97), 546.1 (0.41)", "LAK, whole hole": "533.4 (0.85), 536.2 (0.81)"}, "edge_eV": {"r²SCAN, whole hole": 531.51, "r²SCAN, half a hole": 531.33, "LAK, whole hole": 531.47}, "mean_energy_eV": {"r²SCAN, whole hole": 538.54, "r²SCAN, half a hole": 538.75, "LAK, whole hole": 538.5}}], "mean_spectrum_of_those_atoms": {"cross-section_in_Mb_at_every_0.5_eV_from_528_eV": {"r²SCAN, whole hole": "0.00 0.00 0.00 0.00 0.01 0.03 0.09 0.20 0.38 0.59 0.82 0.95 0.92 0.85 0.83 0.82 0.76 0.70 0.70 0.70 0.69 0.66 0.62 0.58 0.54 0.53 0.52 0.49 0.45 0.41 0.38 0.36 0.34 0.33 0.32 0.31 0.30 0.31 0.32 0.33 0.32", "r²SCAN, half a hole": "0.00 0.00 0.00 0.01 0.03 0.07 0.15 0.27 0.41 0.59 0.81 0.94 0.95 0.93 0.92 0.90 0.87 0.86 0.86 0.86 0.87 0.84 0.78 0.72 0.70 0.68 0.66 0.61 0.56 0.50 0.46 0.44 0.42 0.40 0.38 0.36 0.36 0.37 0.37 0.36 0.36", "LAK, whole hole": "0.00 0.00 0.00 0.00 0.01 0.03 0.10 0.21 0.39 0.60 0.82 0.94 0.90 0.83 0.81 0.79 0.74 0.68 0.67 0.67 0.66 0.63 0.59 0.55 0.52 0.51 0.50 0.48 0.44 0.40 0.37 0.35 0.34 0.32 0.31 0.30 0.30 0.31 0.32 0.32 0.32"}, "peaks_in_eV_(and_Mb)": {"r²SCAN, whole hole": "533.6 (0.96)", "r²SCAN, half a hole": "533.8 (0.95)", "LAK, whole hole": "533.5 (0.94)"}, "edge_eV": {"r²SCAN, whole hole": 531.66, "r²SCAN, half a hole": 531.44, "LAK, whole hole": 531.62}, "mean_energy_eV": {"r²SCAN, whole hole": 538.31, "r²SCAN, half a hole": 538.46, "LAK, whole hole": 538.28}}, "run_times": ["r²SCAN ground state, with core levels and field gradients, in VASP (156 atoms): 675 s on 16 vCPUs (AMD EPYC).", "r²SCAN single point with a core hole, and its absorption at that density, in VASP, 8 runs (156 atoms): 1,314 to 1,749 s each on 16 vCPUs (AMD EPYC, Intel Xeon).", "r²SCAN single point with half a core hole, and its absorption at that density, in VASP, 8 runs (156 atoms): 1,357 to 2,925 s each on 16 vCPUs (AMD EPYC, Intel Xeon).", "LAK single point with a core hole, and its absorption at that density, in VASP, 8 runs (156 atoms): 1,059 to 2,510 s each on 16 vCPUs (AMD EPYC, Intel Xeon).", "LAK ground state, with core levels and field gradients, in VASP (156 atoms): 681 s on 16 vCPUs (AMD EPYC)."]}